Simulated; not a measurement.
{"formula": "BaZnMnF7", "space_group": "P2_1/c", "property": "Bader charges", "method": {"name": "r²SCAN+U (U = 1.7 eV on Mn), with Bader's analysis of the density", "program": "our DFT code", "known_error": "In our tests on over 100 crystals, our DFT code's and VASP's mean charges of an element differed by 0.01 e in the median, and by about 0.3 e at most, in perchlorates, where our DFT code's match a calculation with all the electrons."}, "notes": ["Sites are numbered by element in the order of the structure's list, and are given only where an element's atoms differ by 0.05 e or more.", "A Bader charge is not an oxidation state: in a salt it's usually smaller, and in an alloy it also counts how the atoms share the space.", "Our own script averages the atoms' charges, and gives any maximum of the density on a bond between two like atoms of a non-metal or metalloid to those atoms.", "The remaining notes are on the crystal's structure and ground state.", "In our tests on five chlorides and bromides, the gap in r²SCAN with a U was up to 1.5 eV too narrow. We have tested no fluoride, whose gap may be several eV too narrow.", "r²SCAN+U can choose the wrong magnetic order, or give one to a crystal that really has none."], "caution": "The crystal's structure or ground state is in some doubt; see the notes after the results.", "structure": {"cell": {"a": 5.715, "b": 9.846, "c": 9.446, "beta": 93.96}, "sites": [["Ba", "4e", 0.2293, 0.1863, 0.4985], ["Zn", "4e", 0.193, 0.5986, 0.3112], ["Mn", "4e", 0.3086, 0.6115, 0.6904], ["F", "4e", 0.0198, 0.7213, 0.7585], ["F", "4e", 0.1157, 0.5396, 0.1207], ["F", "4e", 0.1386, 0.0451, 0.1325], ["F", "4e", 0.239, 0.6886, 0.5116], ["F", "4e", 0.3685, 0.0606, 0.8797], ["F", "4e", 0.3893, 0.5405, 0.8643], ["F", "4e", 0.471, 0.7234, 0.2532]], "relaxed_in": "r²SCAN+U (U = 1.7 eV on Mn)", "starting_structure": "a calculated one from the Materials Project"}, "values": {"mean_charges_e": {"Ba": 1.77, "Zn": 1.52, "Mn": 2.04, "F": -0.76}, "charges_of_unlike_sites_e": {"F1": -0.8, "F2": -0.8, "F3": -0.74, "F4": -0.74, "F5": -0.78, "F6": -0.71, "F7": -0.76}, "mean_basin_volumes_Å3": {"Ba": 23.5, "Zn": 8.6, "Mn": 7.6, "F": 13.3}}, "ground_state": {"method": "r²SCAN+U", "program": "our DFT code", "energy_above_hull_meV_per_atom": 7, "magnetic_order": "ferromagnetic", "kind_of_order_is_decided_in_this_method": false}, "notes_on_the_results": {"notes": ["The remaining notes are on the crystal's structure and ground state.", "The magnetic order is undecided, since the lowest states are too close to rank with confidence.", "The gap depends on the order: in r²SCAN+U and on the same k-points, another state, with opposed spins and no net moment, has a gap that is 0.09 eV wider."]}, "run_times": {"this_property": ["Our DFT code, r²SCAN+U single point with Bader charges (40 atoms, 84 k-points, spin-polarised): 1.8 min on 16 vCPUs (AMD EPYC)."]}}